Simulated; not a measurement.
{"formula": "ScPt2Si", "space_group": "Cmcm", "property": "surface energy and work function", "of": {"face": "(0 0 1)", "termination": "half a plane of ScSi, with Pt at 1.41 Å beneath it as cut"}, "method": {"name": "r²SCAN on a slab", "program": "dft", "known_error": "In our r²SCAN tests, work functions were 0.2 eV too low on average and up to 0.7 (37 faces of 16 crystals), and five elements' mean surface energies within 21% of measurement; compounds' are untested."}, "notes": ["The surface stress is rough: in our test on one face of a metal, it went from 0.8 to 1.9 N/m with the mesh and the thickness.", "The cut leaves half of one plane on each side, and a face that ends in a whole plane can have very different values.", "The cut breaks 22.0 Sc–Pt (2.92 to 2.97 Å), 16.5 Pt–Si (2.43 to 2.50 Å), 11.0 Sc–Si (2.77 to 2.84 Å), 5.5 Pt–Pt (2.82 Å) and 5.5 Sc–Sc (3.62 Å) bonds per nm², for the two new faces together.", "The slab is bare and stoichiometric. A learned potential (PET-OMat) chose its cut and starting positions, from which r²SCAN relaxed it. A reconstruction may have been missed, and no other thickness was tried.", "The values leave out spin–orbit coupling."], "values": {"surface_energy_J_per_m2": 2.18, "work_function_eV": 3.57, "tensile_surface_stress_averaged_over_directions_N_per_m": 1.3, "outer_atoms_move_out_from_slab_middle_A": {"Sc": -0.46, "Si": -0.47}}, "structure": {"cell": {"a": 3.705, "b": 9.834, "c": 6.971}, "sites": [["Sc", "4c", 0, 0.049, 0.25], ["Pt", "8f", 0, 0.361, 0.0481], ["Si", "4c", 0, 0.7677, 0.25]], "relaxed_in": "r²SCAN", "starting_structure": "a calculated one from the Materials Project", "slab": {"atoms": 32, "thickness_A": 13.9, "surface_cell": {"a": 5.25, "b": 7.41, "gamma": 110.6}}}, "ground_state": {"method": "r²SCAN", "program": "dft", "energy_above_hull_meV_per_atom": 0, "magnetic_order": "none"}, "notes_on_the_results": {"notes": ["Another cut of this face gives 2.17 J/m², as the mean of its two sides."]}, "run_times": {"this_property": ["The learned potential PET-OMat, first guess at the structure, which DFT may not use (8 atoms): 8 s on 4 vCPUs (AMD EPYC).", "The learned potential PET-OMat, screening and relaxations of candidate slabs, 3 runs (at most 112 atoms): from 31 s (1 face) to 4.0 min (13 faces) on 16 vCPUs, summing to 5.1 min.", "r²SCAN relaxation in a fixed cell, 4 runs (cell with vacuum): from 36 s (16 atoms, 100 k-points, 5 steps) to 86 s (32 atoms, 35 k-points, 6 steps) on 16 vCPUs (AMD EPYC), summing to 4.1 min.", "r²SCAN single point, 8 runs: from 14 s (8 atoms, 2,250 k-points) to 1.8 min (32 atoms, 88 k-points, cell with vacuum) on 16 vCPUs (AMD EPYC), summing to 5.7 min.", "Together these used 4.0 vCPU-hours.", "These runs were for 4 cuts of its faces together."]}}